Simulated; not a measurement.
{"formula": "Co2TiAl", "space_group": "Fm-3m", "property": "shifts of the vibrations at Γ with pressure", "method": {"name": "harmonic modes at Γ, from force constants by displacements in r²SCAN, in cells with 2% less and more volume, with the shape and atoms relaxed, in the same magnetic order", "program": "The DFT code, with our own scripts for the modes and their slopes", "known_error": "In our only test on a metal, Sb, the slope was nearly twice the measured one, while in 14 insulators without moments, half of 62 measured slopes, all under 10 cm⁻¹ per GPa, were met within 0.4."}, "notes": ["A Grüneisen parameter is −d ln ν/d ln V, and a slope is that times the frequency over the bulk modulus, both at zero pressure and 0 K.", "In our tests on 20 non-magnetic metals in r²SCAN, 1.5 times the k-points along each axis changed the highest line's Grüneisen parameter by 3% or less in 18, and by 10 and 14% in the other two.", "The magnetic order lowers the symmetry, and so splits some lines. Their means are given.", "In our tests, two codes' Grüneisen parameters differed by up to 0.15 for lines above 170 cm⁻¹, and mostly by up to 0.4 for those from 90 to 150, and none under 90 was compared.", "The k-points can move a metal's low modes far: in our tests a denser mesh raised one by half in one metal, and made a large imaginary one real in another.", "The remaining notes are on the crystal's structure and ground state.", "r²SCAN can give a metal moments that are too large, or that the real one lacks, and can choose the wrong order."], "caution": "Some of these results are doubtful; see the notes after them.", "structure": {"cell": {"a": 5.82}, "sites": [["Co", "8c", 0.25, 0.25, 0.25], ["Ti", "4a", 0, 0, 0], ["Al", "4b", 0.5, 0.5, 0.5]], "relaxed_in": "r²SCAN", "starting_structure": "a calculated one from the Materials Project"}, "values": {"highest_mode_slope_cm-1_per_GPa": 3.2, "highest_mode_gruneisen_parameter": 1.56, "least_gruneisen_parameter_of_modes_from_50_cm-1": 1.52, "modes": [{"frequency_cm-1": 240, "symmetry": "T2g", "allowed_in": "Raman", "gruneisen_parameter": 1.64, "slope_cm-1_per_GPa": 2.3, "kinetic_energy_and_motion": "Co 100%"}, {"frequency_cm-1": 285, "symmetry": "T1u", "allowed_in": "infrared", "gruneisen_parameter": 1.52, "slope_cm-1_per_GPa": 2.5, "kinetic_energy_and_motion": "Ti 63%, Co 34%"}, {"frequency_cm-1": 348, "symmetry": "T1u", "allowed_in": "infrared", "gruneisen_parameter": 1.56, "slope_cm-1_per_GPa": 3.2, "kinetic_energy_and_motion": "Al 83%"}], "bulk_modulus_GPa": 173}, "ground_state": {"method": "r²SCAN", "program": "dft", "energy_above_hull_meV_per_atom": 0, "magnetic_order": "antiferromagnetic"}, "notes_on_the_results": {"notes": ["If it's really a metal, free electrons largely hide the infrared lines.", "A separate calculation of its harmonic spectrum, by frozen waves, found no imaginary mode at its own wavevectors.", "The remaining notes are on the crystal's structure and ground state.", "In its magnetic order, a distortion strains the crystal by up to 2.2%, which is averaged out in the structure that is given."]}, "run_times": {"this_property": ["r²SCAN relaxation in a fixed cell, 5 runs (8 atoms, 864 k-points, spin-polarised, 1 step): 12 to 13 s each on 16 vCPUs (AMD EPYC), summing to 62 s.", "r²SCAN finite-difference Γ-point phonons with their ground state, 3 runs (8 atoms, 864 k-points, spin-polarised): 4.4 to 6.9 min each on 16 vCPUs (AMD EPYC), summing to 16 min.", "Together these used 4.6 vCPU-hours."]}}